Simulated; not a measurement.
{"formula": "Sr3Cu2Sc2O5S2", "space_group": "I4/mmm", "property": "relaxed structure and ground state", "method": {"name": "PBEsol", "program": "VASP 6.6.1", "in_general": "The crystal is relaxed with density functional theory in VASP, a plane-wave PAW code, using PBEsol, a GGA functional, with spin. DFT starts from a learned potential's guess (PET-MAD or PET-OMat) where that lies near the starting structure, and from the starting structure too where the guess goes far. A few collinear magnetic orders are tried wherever a moment survives, and the relaxation keeps the starting symmetry unless such an order lowers it. All this is at 0 K, for perfectly ordered crystals, without zero-point energy, spin–orbit coupling, a Hubbard U or long-range dispersion forces. VASP gives the energies, forces and stresses, and our own optimiser moves the atoms and the cell, with the stress corrected for the finite cutoff."}, "values": {"volume_Å3_per_atom": 14.95, "density_g_per_cm3": 4.95, "formation_energy_eV_per_atom": -2.49, "band_gap_eV": 1.85, "least_direct_gap_eV": 1.85, "magnetic_order": "none"}, "structure": {"cell": {"a": 4.042, "c": 25.62}, "sites": [["Sr", "2a", 0, 0, 0], ["Sr", "4e", 0, 0, 0.1455], ["Cu", "4d", 0, 0.5, 0.25], ["Sc", "4e", 0, 0, 0.423], ["O", "2b", 0, 0, 0.5], ["O", "8g", 0, 0.5, 0.0873], ["S", "4e", 0, 0, 0.3007]], "relaxed_in": "PBEsol", "starting_structure": "a measured one from the Crystallography Open Database", "before_relaxation": {"space_group": "I4/mmm", "cell": {"a": 4.076, "c": 25.985}, "sites": [["Sr", "2a", 0, 0, 0], ["Sr", "4e", 0, 0, 0.1431], ["Cu", "4d", 0, 0.5, 0.25], ["Sc", "4e", 0, 0, 0.427], ["O", "2b", 0, 0, 0.5], ["O", "8g", 0, 0.5, 0.087], ["S", "4e", 0, 0, 0.305]]}}, "measured": ["Measured at an unlisted temperature: a = 4.076 Å and c = 25.985 Å (Otzschi et al., Journal of Low Temperature Physics 117, 729, 1999; COD 1521707). The relaxed volume is 3.0% smaller. In the measured cell, the relaxed fractional coordinates put every atom within 0.12 Å of its measured place."], "notes_on_the_results": {"notes": ["Relaxed Sr₃Cu₂Sc₂O₅S₂: space group I4/mmm, 14 atoms in the primitive cell, 14.95 Å³ per atom, 4.95 g/cm³", "Neighbours: Sr1 has 12 O (4 at 2.86 and 8 at 3.01 Å) [SrO₁₂ cuboctahedron]. Sr2 has 4 O at 2.51 Å and 4 S at 3.17 Å. Cu has 4 S at 2.40 Å and 4 Cu at 2.86 Å [CuS₄ tetrahedron, angles 107 to 114°]. Sc has 5 O (1 at 1.97 and 4 at 2.04 Å) and 1 S at 3.13 Å. O1 has 2 Sc at 1.97 Å (180° apart) and 4 Sr at 2.86 Å. O2 has 2 Sc at 2.04 Å (165° apart) and 4 Sr (2 at 2.51 and 2 at 3.01 Å). S has 4 Cu at 2.40 Å, 1 Sc at 3.13 Å and 4 Sr at 3.17 Å. The shortest Sr–Sc distance is 3.35 Å, Sr–Cu 3.35 Å, Sr–Sr 3.73 Å and Sc–Sc 3.95 Å.", "Formation energy: −2.490 eV per atom, from fcc Sr (space group Fm-3m), fcc Cu (space group Fm-3m), hcp Sc (space group P6_3/mmc), O₂ molecules and orthorhombic S₈ (space group Fddd).", "Magnetism: no moments survive from a start with parallel spins.", "Band gap (PBEsol): 1.85 eV, direct, at Γ."]}, "run_times": {"this_calculation": ["VASP, PBEsol single point, 2 runs (14 atoms): 62 s (25 k-points, spin-polarised, light settings) and 87 s (128 k-points) on 16 vCPUs (Intel Xeon).", "The learned potential PET-OMat, finite-difference Hessian to precondition DFT's relaxation (14 atoms): 8 s on 4 vCPUs (Intel Xeon).", "VASP, PBEsol relaxation (14 atoms, 25 k-points, 3 steps): 73 s on 16 vCPUs (Intel Xeon).", "VASP, PBEsol single point with band energies (14 atoms, 49 k-points, bands at 47 k-points): 1.8 min on 16 vCPUs (Intel Xeon).", "Together these used 88 vCPU-minutes."]}}